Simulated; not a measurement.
{"material": "Ir(111) on Li₃PO₄(110) (lithiophosphate structure)", "family": "metal films on oxides and halides", "design": {"metal": "Ir(111)", "substrate": "Li3PO4(110)"}, "interface": "Ir(111) on Li₃PO₄(110) (lithiophosphate structure)", "metal_structure": "fcc", "model": "A clean film on a clean face, at 0 K. It is strained to a common cell with at least six of its atoms to a layer, and never to a smaller one or a multiple of that, even where the two lattices match, so it usually meets the face at many different sites. The work of adhesion is the work to part them, or twice the metal's surface energy if that is less. The contact angle follows from it by the Young–Dupré equation.", "method": "r²SCAN+rVV10 with PAW at 450 eV, in the DFT code. The learned potential PET-MAD searched for the face's reconstruction and the film's placing, and DFT relaxed the lowest that it found, with the ceramic's lower half held and the film's outer layers rigid. There is no dipole correction. Each material's crystal and surface energy, and an insulator's band edges, were calculated once beforehand, and aren't among this design's timed runs.", "check_against_measurements": {"summary": "The work of adhesion was compared with published wetting, mostly read at second hand (Harding 1970, Ogino 1973, Li 1992, Gladkikh 2015, and others). Nearly all is of liquid drops, whose works were divided by 0.78, the median ratio of the liquids' measured tensions to the calculated surface energies. On 46 pairs, changes were 0.73 J/m² off, against 0.84 for predicting none, but changes of substrate alone were no better than predicting none, and Fe, Co and Ni on silica came out about 1 J/m² too low. So the least change is supported only for a change of metal. A single contact angle, fitted to all pairs, does better, at 0.60. Pairs that reacted in the laboratory were left out, though some are allowed here, such as Ti on MgO. The angle was not scored, and the height and the barrier are unchecked. Three pairs that were found later, on Y₂O₃ and BaTiO₃, were missed by 0.4 to 0.6 J/m², and leave those figures nearly as they are. Only 16 of the listed crystals were compared, so the rest are unchecked, as are films of Sb, Bi and compounds.", "properties": {"work of adhesion": {"bar": "missed, with an error in a change of 0.73 J/m² where at most 0.45 was allowed, and 73% of signs right where 80% were needed", "least_change_taken_as_resolved": "0.8 J/m²"}}, "failed": {"a work of adhesion's change between two substrates": "an error in a change of 0.68 J/m², against a bar of 0.45 and 0.60 for predicting no change"}}, "work_of_adhesion_J_per_m2": 0.7, "work_to_part_J_per_m2": 0.7, "work_to_part_before_sides_relax_J_per_m2": 0.82, "work_to_part_by_PET_MAD_J_per_m2": 0.4, "given_back_as_sides_relax_J_per_m2": {"film": 0.04, "ceramic": 0.08}, "contact_angle_degrees": 139, "metal_surface_energy_J_per_m2": 2.91, "ceramic_surface_energy_mean_of_both_faces_J_per_m2": 0.68, "first_layer_above_highest_ceramic_atom_angstrom": 2.31, "first_layer_to_nearest_ceramic_atom": {"Ir–Li": {"least_angstrom": 2.71, "mean_angstrom": 2.97, "film_atoms": 6, "film_atoms_near_the_least": 4, "near_means_within_angstrom": 0.35}, "Ir–O": {"least_angstrom": 2.23, "mean_angstrom": 3.11, "film_atoms": 6, "film_atoms_near_the_least": 1, "near_means_within_angstrom": 0.35}, "Ir–P": {"least_angstrom": 3.51, "mean_angstrom": 4.04, "film_atoms": 6, "film_atoms_near_the_least": 2, "near_means_within_angstrom": 0.35}}, "in_the_top_angstrom_of_a_cell_of_the_bare_face": "3 Li and 3 O", "area_angstrom2": 38.4, "film_principal_strains": [0.0251, -0.0192], "angle_as_laid_between_film_shortest_in_plane_bond_and_face_shortest_repeat_degrees": 28.9, "k_mesh": [5, 3, 1], "electron_barrier_with_HSE06_edges_eV": 4.99, "ceramic_HSE06_gap_on_its_mesh_eV": 8.09, "barrier_range_over_the_middle_atoms_eV": 0.29, "barrier_definition": "The bulk's HSE06 conduction edge, lined up on the electrostatic potential at the slab's middle atoms, less the slab's r²SCAN+rVV10 Fermi level. The range is the span of those atoms' line-ups. That span is between single sites of a thin, relaxed slab, and isn't the mean's error. In 173 test designs the innermost atoms alone moved the mean by at most about 0.25 eV.", "bulk_HSE06_and_r2SCAN_edges_seconds_on_16_CPUs": 37, "crystals": ["Li₃PO₄ is indexed in Pmn21, with a = 6.056 Å, b = 5.193 Å, c = 4.814 Å, as DFT relaxed it. It started from the Crystallography Open Database's entry 9012500, which PET-MAD relaxed first."], "structure_relaxed_by_PET_MAD": {"cell_angstrom": [[0.0, 4.814, 0.0], [-7.978, 0.0, 0.0], [0.0, 0.0, 30.716]], "elements": ["Li", "O", "Li", "O", "Li", "O", "P", "O", "O", "P", "O", "Li", "O", "Li", "O", "Li", "Li", "O", "Li", "O", "Li", "O", "P", "O", "O", "P", "O", "Li", "O", "Li", "O", "Li", "Li", "O", "Li", "O", "Li", "O", "P", "O", "O", "P", "O", "Li", "O", "Li", "O", "Li", "Ir", "Ir", "Ir", "Ir", "Ir", "Ir", "Ir", "Ir", "Ir", "Ir", "Ir", "Ir", "Ir", "Ir", "Ir", "Ir", "Ir", "Ir", "Ir", "Ir", "Ir", "Ir", "Ir", "Ir"], "positions_angstrom": [[-0.429, 2.362, 5.5], [-0.697, 0.496, 5.542], [-6.888, 4.764, 5.764], [-6.638, 2.904, 5.896], [-3.347, 2.373, 6.387], [-3.081, 0.528, 6.429], [-1.663, 4.804, 6.629], [-1.699, 3.248, 6.589], [-6.134, 0.833, 7.226], [-6.155, 2.376, 7.259], [-4.726, 2.889, 7.559], [-4.468, 0.008, 7.633], [-1.143, 0.432, 8.03], [-1.027, 2.416, 8.252], [-7.118, 2.849, 8.376], [-7.283, 0.006, 8.583], [-3.927, 2.405, 9.32], [-4.097, 0.448, 9.508], [-2.206, 4.809, 9.596], [-2.061, 2.87, 9.834], [-6.733, 2.399, 10.225], [-6.485, 0.468, 10.342], [-5.052, 4.768, 10.616], [-5.071, 3.226, 10.638], [-1.563, 0.815, 11.188], [-1.577, 2.356, 11.212], [-0.143, 2.867, 11.484], [-7.878, 4.794, 11.575], [-4.565, 0.463, 11.998], [-4.408, 2.4, 12.227], [-2.527, 2.848, 12.328], [-2.695, 4.813, 12.535], [-7.317, 2.397, 13.233], [-7.479, 0.422, 13.394], [-5.576, 0.003, 13.565], [-5.465, 2.846, 13.835], [-2.131, 2.412, 14.21], [-1.879, 0.474, 14.304], [-0.439, 4.774, 14.536], [-0.464, 3.232, 14.591], [-4.857, 0.834, 15.222], [-4.908, 2.376, 15.199], [-3.52, 2.951, 15.444], [-3.171, 4.8, 15.691], [-7.858, 0.513, 15.858], [-7.787, 2.36, 16.133], [-5.926, 2.886, 16.285], [-6.127, 4.775, 16.305], [-5.992, 7.684, 18.516], [-4.652, 5.315, 18.664], [-8.694, 7.74, 18.691], [-7.369, 5.299, 18.662], [-11.303, 7.71, 18.644], [-9.999, 5.301, 18.661], [-6.014, 4.48, 20.799], [-4.687, 6.914, 20.818], [-8.671, 4.5, 20.863], [-7.32, 6.911, 20.805], [-11.326, 4.492, 20.841], [-10.002, 6.893, 20.851], [-6.009, 6.074, 23.002], [-4.679, 3.667, 23.002], [-8.668, 6.074, 23.002], [-7.339, 3.667, 23.002], [-11.328, 6.074, 23.002], [-9.998, 3.667, 23.002], [-6.009, 7.679, 25.216], [-4.679, 5.272, 25.216], [-8.668, 7.679, 25.216], [-7.339, 5.272, 25.216], [-11.328, 7.679, 25.216], [-9.998, 5.272, 25.216]]}, "structure_relaxed_by_DFT": {"cell_angstrom": [[0.0, 4.814, 0.0], [-7.978, 0.0, 0.0], [0.0, 0.0, 30.716]], "elements": ["Li", "O", "Li", "O", "Li", "O", "P", "O", "O", "P", "O", "Li", "O", "Li", "O", "Li", "Li", "O", "Li", "O", "Li", "O", "P", "O", "O", "P", "O", "Li", "O", "Li", "O", "Li", "Li", "O", "Li", "O", "Li", "O", "P", "O", "O", "P", "O", "Li", "O", "Li", "O", "Li", "Ir", "Ir", "Ir", "Ir", "Ir", "Ir", "Ir", "Ir", "Ir", "Ir", "Ir", "Ir", "Ir", "Ir", "Ir", "Ir", "Ir", "Ir", "Ir", "Ir", "Ir", "Ir", "Ir", "Ir"], "positions_angstrom": [[-0.429, 2.362, 5.5], [-0.697, 0.496, 5.542], [-6.888, 4.764, 5.764], [-6.638, 2.904, 5.896], [-3.347, 2.373, 6.387], [-3.081, 0.528, 6.429], [-1.663, 4.804, 6.629], [-1.699, 3.248, 6.589], [-6.134, 0.833, 7.226], [-6.155, 2.376, 7.259], [-4.726, 2.889, 7.559], [-4.468, 0.008, 7.633], [-1.143, 0.432, 8.03], [-1.027, 2.416, 8.252], [-7.118, 2.849, 8.376], [-7.283, 0.006, 8.583], [-3.927, 2.405, 9.32], [-4.097, 0.448, 9.508], [-2.206, 4.809, 9.596], [-2.061, 2.87, 9.834], [-6.733, 2.399, 10.225], [-6.485, 0.468, 10.342], [-5.052, 4.768, 10.616], [-5.071, 3.226, 10.638], [-1.563, 0.816, 11.195], [-1.576, 2.359, 11.212], [-0.141, 2.871, 11.484], [-7.877, 4.799, 11.576], [-4.562, 0.467, 11.996], [-4.4, 2.404, 12.22], [-2.521, 2.855, 12.333], [-2.692, 4.818, 12.543], [-7.301, 2.403, 13.226], [-7.463, 0.433, 13.392], [-5.566, 0.011, 13.556], [-5.44, 2.866, 13.825], [-2.118, 2.423, 14.22], [-1.854, 0.487, 14.316], [-0.415, 4.783, 14.541], [-0.443, 3.24, 14.584], [-4.838, 0.842, 15.189], [-4.892, 2.384, 15.188], [-3.508, 2.957, 15.461], [-3.163, 4.817, 15.671], [-7.816, 0.519, 15.857], [-7.772, 2.37, 16.108], [-5.924, 2.885, 16.263], [-6.085, 4.779, 16.264], [-6.001, 7.676, 18.488], [-4.664, 5.308, 18.593], [-8.7, 7.727, 18.613], [-7.388, 5.298, 18.578], [-11.316, 7.717, 18.575], [-10.015, 5.294, 18.592], [-6.024, 4.478, 20.714], [-4.695, 6.904, 20.74], [-8.675, 4.488, 20.775], [-7.336, 6.9, 20.722], [-11.34, 4.473, 20.757], [-10.013, 6.884, 20.763], [-6.019, 6.063, 22.92], [-4.69, 3.656, 22.92], [-8.678, 6.063, 22.92], [-7.349, 3.656, 22.92], [-11.338, 6.063, 22.92], [-10.008, 3.656, 22.92], [-6.019, 7.668, 25.134], [-4.69, 5.261, 25.134], [-8.678, 7.668, 25.134], [-7.349, 5.261, 25.134], [-11.338, 7.668, 25.134], [-10.008, 5.261, 25.134]]}, "run_times": ["search of a film's placings with PET-MAD (72 atoms): 34 s on 16 vCPUs (Intel Xeon).", "r²SCAN+rVV10 relaxation of a slab, 5 runs (24 to 72 atoms): 35 to 128 s each on 16 vCPUs (AMD EPYC, Intel Xeon).", "r²SCAN+rVV10 levels of a slab (72 atoms): 39 s on 16 vCPUs (AMD EPYC)."]}